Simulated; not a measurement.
{"formula": "Ag5VS4Br2", "space_group": "Amm2", "property": "band gap", "method": {"name": "HSE06, without phonons or spin–orbit coupling, but for the values that name the coupling", "program": "dft", "known_error": "In our tests on nine compounds of Cu with an early transition metal, HSE06 was usually too wide, by 0.3 eV on average, and in two such oxides of Ag it was within 0.25."}, "notes": ["Coordinates of k are in the reciprocal axes of the conventional cell."], "values": {"band_gap_eV": 1.18, "gap_type": "direct", "valence_top_at": "zone-boundary point k = (0, 1, 0)", "conduction_bottom_at": "zone-boundary point k = (0, 1, 0)", "least_direct_gap_eV": 1.18, "band_gap_with_spin_orbit_eV": 1.18}, "structure": {"cell": {"a": 7.491, "b": 11.426, "c": 6.351}, "sites": [["Ag", "2a", 0, 0, 0], ["Ag", "8f", 0.2985, 0.1797, 0.4665], ["V", "2b", 0.5, 0, 0.0386], ["S", "4c", 0.2649, 0, 0.2402], ["S", "4e", 0.5, 0.1532, 0.8345], ["Br", "4d", 0, 0.1758, 0.7115]], "relaxed_in": "r²SCAN", "starting_structure": "a calculated one, made by putting other elements into a structure from the Materials Project or the Crystallography Open Database and relaxing it with the learned potential PET-OMat"}, "ground_state": {"method": "r²SCAN", "program": "dft", "energy_above_hull_meV_per_atom": 17, "band_gap_eV": 0.61, "magnetic_order": "none"}, "notes_on_the_results": {"notes": ["Spin–orbit coupling doesn't change the gap in r²SCAN on this structure, and so is taken not to change HSE06's."]}, "run_times": {"this_property": ["HSE06 single point with band energies (12 atoms, 90 k-points, bands at 4 k-points): 37 s on 16 vCPUs (AMD EPYC).", "r²SCAN+SOC single point with band energies (12 atoms, 72 k-points, with a search for the band edges over many further k-points): 49 s on 16 vCPUs (AMD EPYC).", "Together these used 23 vCPU-minutes.", "Of these, the runs added for a study of the band edges with spin–orbit coupling (methods run: r²SCAN+SOC) used 13 vCPU-minutes.", "A calculation may also rest on runs that weren't added for it."]}}